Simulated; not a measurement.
{"property": "adsorption energy", "adsorbate": "ZnEt2", "adsorbate_name": "diethylzinc", "adsorbate_formula": "C4H10Zn", "surface": "bare IrO₂(110)", "series": ["Adsorption of ZnEt2 on the bare (110) faces of rutile oxides, changing the metal"], "definition": "The energy of the slab with one adsorbate, less those of the relaxed clean slab and the free adsorbate, so that a negative one means binding. It has no zero-point, thermal or spin–orbit term.", "method": "Plane-wave PAW DFT, with a dipole correction and Gaussian smearing of 0.2 eV, extrapolated to none. r²SCAN+rVV10 relaxed the slabs at a cutoff of 570 eV with a shifted 2×2 mesh, and their energies are single points with a Γ-centred 3×3 mesh. rev-vdW-DF2 and vdW-DF2 each relaxed the lowest structure and its references again, with no search of its own (so a looser form may be lower in it) and with the slab scaled to its own lattice, at 510 eV (570 for vdW-DF2). The free adsorbate is in a box, at Γ with 0.01 eV of smearing, relaxed from a conformer that the learned potential OrbMol chose. The DFT code's cutoffs are the middle of a smooth edge, and its single points have its search for lower electronic states. The slab's runs have no spin.", "slab": "The slab was cut from the bulk crystal, with 3 trilayers. The lowest is held at the bulk's places. Its cell has 72 O and 36 Ir, and one adsorbate on one side, which is 0.83 per nm².", "search": "The learned potential PET-MAD with D3 and another learned potential proposed poses from 240 starts and 48 further moves. DFT took a few steps in 13 trials, and went on to relax 7. The search was for the whole molecule, and didn't look for its reactions, whose products may lie much lower. Starts were put in contact, so a barrier may lie between the gas and a structure here.", "known_errors": "Against 5 measured energies of small molecules on RuO₂, IrO₂ and TiN, r²SCAN+rVV10 failed our check. It missed them by 0.47 eV on average (41% of their mean), mostly binding too strongly. The other methods' errors in the energies were 31% in rev-vdW-DF2, 17% in vdW-DF2 and 36% in RPBE. None of those adsorbates had Zn. Against the RPA on its own structures, on Cu, Ru, Mo and TiN, r²SCAN+rVV10 bound molecules more strongly by 0.42 eV on average (44%, in 38 cases), and atoms and radicals by 0.45 eV (12%, in 17). rev-vdW-DF2 did so by 21% and 13%. In 70 random cases, two searches that were at least as thorough as this one differed by over 0.05 eV in five (by up to 1.2 eV, or about 50%), and in a sixth only one of them found a minimum with the molecule whole. So a lower structure is missed in a few per cent or more. In 25 cases, 1.3 to 2 times the area moved the energy by 0.02 eV on average (1%), and 0.19 at most. On ten metallic faces two more held layers moved CO's and O's energies by 0.06 eV on average (2%), and by 0.13 at most.", "notes": ["This thin slab shears by about 0.2 Å across its rows, which a thick one may not."], "adsorption_energy_eV": {"r²SCAN+rVV10": -2.4, "rev-vdW-DF2": -1.9, "vdW-DF2": -1.5}, "agreement": "The 3 functionals agree on the sign. They span 0.90 eV, or 38% of r²SCAN+rVV10's value.", "lower_product_from_another_start": {"about": "So in r²SCAN+rVV10 the whole adsorbate is at best metastable. The barrier to this wasn't calculated and may be high, and other products may lie lower.", "binding": "It is split into C2H5Zn (bonded to the surface's Ir and O) and C2H5 (bonded to the surface's Ir). Within the adsorbate 1 Zn–C bond opened.", "energy_from_the_same_zero_eV": {"r²SCAN+rVV10": -4.28, "rev-vdW-DF2": -3.51, "vdW-DF2": -3.14}}, "log10_of_the_desorption_rate_per_s": {"about": "Only an estimate, which takes the binding energy for the barrier. Its prefactor of 1e16 per second is assumed, and could be off by two or three powers of ten. Each 0.1 eV of error in the energy is about another, and r²SCAN+rVV10 mostly binds too strongly, so the true rate is probably higher, and may lie outside the range. A reaction may come first.", "150 °C": {"r²SCAN+rVV10": -13, "range_over_the_functionals": [-13, -2]}, "300 °C": {"r²SCAN+rVV10": -5, "range_over_the_functionals": [-5, 3]}}, "in_r²SCAN+rVV10": {"geometry": {"about": "A bond here is a distance within 0.4 Å of the sum of two covalent radii, or 0.3 Å with H.", "binding": "2 of its H are each bonded to 1 Ir of the surface; its Zn is bonded to 1 O of the surface.", "bonds_to_the_surface": {"adsorbate H (which had bonds to 1 C) to surface Ir (which had 5 O among its neighbours)": {"ang": [1.82, 1.82], "bond_index_ICOBI": [0.15, 0.15]}, "adsorbate Zn (which had bonds to 2 C) to surface O (which had bonds to 2 Ir)": {"ang": [2.08], "bond_index_ICOBI": [0.1]}}, "height_of_its_lowest_C_over_the_outermost_O_ang": 1.42, "its_most_changed_bonds_free_and_adsorbed_ang": {"Zn–C": [[1.93, 2.001], [1.93, 2.001]], "C–H": [[1.092, 1.158], [1.092, 1.156], [1.096, 1.102], [1.096, 1.101]], "C–C": [[1.534, 1.52], [1.534, 1.522]]}, "angles_free_and_adsorbed_deg": {"at its bonded Zn": [[179.8], [159.9]]}, "largest_move_in_the_slab_but_for_H_ang": {"O": 0.17}, "shortest_distance_to_its_periodic_images_ang": 4.69}, "parts_of_the_energy_eV": {"straining_the_slab": 0.24, "straining_the_adsorbate": 0.58, "between_its_periodic_images_without_the_slab": 0.0, "joining_the_two_in_those_shapes": -3.22}, "rVV10's_term_within_the_whole_eV": -0.65, "bader_charges_e": {"net_on_the_adsorbate's_atoms": 0.4, "at_its_closest_bonds_before_and_after": {"adsorbate H (which had bonds to 1 C)": [-0.03, -0.08], "surface Ir (which had 5 O among its neighbours)": [1.64, 1.63], "adsorbate Zn (which had bonds to 2 C)": [0.78, 0.94], "surface O (which had bonds to 2 Ir)": [-0.81, -0.96]}}, "dipole_of_the_free_adsorbate_debye": 0.04, "work_function_clean_and_covered_eV": [6.08, 5.29], "d_band_centre_of_the_clean_site_from_the_fermi_level_eV": {"Ir": -1.92}, "other_relaxed_structures": [{"binding": "Its Zn is bonded to 1 O of the surface; 3 of its H are each bonded to 1 Ir of the surface.", "closest_bonds": ["adsorbate Zn (which had bonds to 2 C) to surface O (which had bonds to 2 Ir), 2.03 Å", "adsorbate H (which had bonds to 1 C) to surface Ir (which had 5 O among its neighbours), 1.88 Å"], "energy_from_the_same_zero_eV": -2.4}, {"binding": "3 of its H are each bonded to 1 Ir of the surface; 1 of its C is bonded to 1 Ir of the surface.", "closest_bonds": ["adsorbate H (which had bonds to 1 C) to surface Ir (which had 5 O among its neighbours), 1.84 Å", "adsorbate H (which had bonds to 1 C) to surface Ir (which had 5 O among its neighbours), 1.85 Å"], "energy_from_the_same_zero_eV": -2.35}], "structure": {"about": "In Å, from the slab's nearest atom, with z along the outward normal.", "cell_ang": [[11.395, 0.0, 0.0], [-4.374, 10.522, 0.0], [0.0, 0.0, 33.0]], "adsorbate": ["Zn 0.83 3.19 2.93", "C -0.23 0.31 2.64", "C -0.52 1.72 3.12", "H -1.11 -0.32 2.46", "H 0.47 0.37 1.72", "H 0.45 -0.25 3.29", "H -0.83 1.64 4.17", "H -1.38 2.14 2.58", "C 3.10 5.21 2.60", "C 1.69 4.98 3.11", "H 3.24 4.55 1.66", "H 3.39 6.25 2.45", "H 3.88 4.74 3.22", "H 1.66 5.33 4.15", "H 0.98 5.63 2.57"], "nearest_atoms_of_the_slab": ["Ir 0.00 0.00 0.00", "Ir 3.48 5.22 -0.01", "O 1.76 2.60 1.16", "O 4.15 3.33 -0.06", "O 2.00 0.10 0.01", "O 1.49 5.10 -0.08", "O -0.66 1.88 -0.01", "O 2.85 7.12 0.06", "O -2.00 -0.15 0.00", "O -0.87 4.37 1.16", "O -1.76 -2.65 1.20", "O 0.64 -1.91 0.02", "O 5.49 5.36 0.08", "Ir -2.64 1.73 -0.08", "Ir 0.86 6.98 -0.08", "Ir 0.42 3.49 -0.04", "Ir 3.08 1.71 -0.02", "Ir -3.08 -1.78 0.02", "O -3.29 3.61 0.06", "Ir 2.61 -1.79 -0.08", "O -1.12 6.86 -0.01", "Ir 6.13 3.48 -0.08", "O -4.38 -0.89 1.19", "O 0.04 0.04 -1.95", "O 3.62 5.40 -1.95", "O 1.75 2.60 -1.23", "O 4.39 0.87 1.17"]}}, "as_the_other_functionals_relaxed_it": {"rev-vdW-DF2": {"lattice_longer_by_percent": 0.6, "bond_from_its_H_to_Ir_ang": 1.83}, "vdW-DF2": {"lattice_longer_by_percent": 3.3, "binding": "Its Zn is bonded to 1 O of the surface; 2 of its H are each bonded to 1 Ir of the surface.", "bond_from_its_Zn_to_O_ang": 2.07}}, "orbital_levels_from_the_vacuum_eV": {"about": "An empty level within 1.2 eV of the vacuum is left out.", "r²SCAN+rVV10": {"free_adsorbate": {"highest_filled": -5.64}}}, "runs_below": "They are those on the slab with its adsorbate, and any that ran out of memory. The references' had like inputs, and are left out with their warnings. The first steps were stopped after six on purpose, which the DFT code can call a failure.", "run_times": ["run in the DFT code that needed more memory: 34 s on 8 vCPUs (AMD EPYC).", "relaxations with a learned potential, and not DFT (123 atoms): 20 s on one shared H100.", "search for poses with the learned potential PET-MAD-S 1.6.0 and D3 (123 atoms): 1,225 s on 16 vCPUs (AMD EPYC).", "r²SCAN+rVV10 first steps from several poses in the DFT code, 4 runs (123 atoms): 962 to 2,396 s each on 8 vCPUs (AMD EPYC, Intel Xeon).", "r²SCAN+rVV10 relaxation, 7 runs (123 atoms): 328 to 1,463 s each on 8 vCPUs (AMD EPYC, Intel Xeon).", "r²SCAN+rVV10 single point, 5 runs (123 atoms): 278 to 735 s each on 16 vCPUs (AMD EPYC, Intel Xeon).", "rev-vdW-DF2 relaxation, 2 runs (123 atoms): 724 to 1,302 s each on 8 vCPUs (Intel Xeon).", "rev-vdW-DF2 single point, 2 runs (123 atoms): 78 to 251 s each on 16 vCPUs (AMD EPYC, Intel Xeon).", "vdW-DF2 relaxation, 2 runs (123 atoms): 1,040 to 2,256 s each on 8 vCPUs (AMD EPYC, Intel Xeon).", "vdW-DF2 single point, 2 runs (123 atoms): 145 to 184 s each on 16 vCPUs (Intel Xeon)."]}